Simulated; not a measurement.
{"formula": "Rb2Cd2InCl7", "space_group": "I4/mmm", "property": "relaxed structure and formation energy", "method": {"name": "r²SCAN+rVV10", "program": "dft"}, "notes": ["A learned potential took the relaxation's first steps, and DFT finished it. No distortion of lower symmetry was looked for, except any that an order of spins or orbitals brings, so the crystal may be unstable against one.", "The hull is built from a list of measured and predicted phases of these elements, in the same method. Most of those were relaxed by a learned potential and then loosely by DFT, which in a few left the potential's cell as it was.", "A label such as Cl1 counts that element's sites, in the structure's order.", "The formation energy is relative to bcc Rb, hcp Cd, fcc In and Cl₂ molecules.", "Our list of phases has no other structure of this formula, so none was compared.", "The gap of a halide in r²SCAN+rVV10 is typically 25 to 35% too narrow, by our tests."], "values": {"formation_energy_eV_per_atom": -1.647, "energy_above_hull_meV_per_atom": 46, "cohesive_energy_eV_per_atom": 2.99, "band_gap_eV": 2.98, "gap_is_direct": false, "least_direct_gap_eV": 3.45, "density_g_per_cm3": 3.61, "volume_Å3_per_atom": 29.09, "magnetic_order": "none", "dimensions_of_bonding": 3, "is_polar": false, "nearest_neighbours_Å": {"Cd–Cl": 2.56, "Rb–Cl": 3.22, "In–Cl": 3.57}, "neighbours": {"Rb": "9 Cl (1 at 3.22, 4 at 3.42 and 4 at 3.68 Å)", "Cd": "6 Cl (1 at 2.56, 4 at 2.59 and 1 at 2.62 Å) [CdCl₆ octahedron, angles 87 to 93°]", "In": "12 Cl (8 at 3.57 and 4 at 3.65 Å) [InCl₁₂ cuboctahedron]", "Cl1": "2 Cd at 2.62 Å (180° apart) and 4 In at 3.65 Å", "Cl2": "1 Cd at 2.56 Å and 5 Rb (1 at 3.22 and 4 at 3.68 Å)", "Cl3": "2 Cd at 2.59 Å (173° apart), 2 Rb at 3.42 Å and 2 In at 3.57 Å"}, "lowest_mixture_of_other_formulas": [{"formula": "RbCdCl3", "space_group": "Pnma", "share_of_atoms": 0.833, "formation_energy_eV_per_atom": -1.829, "structure_is_from": "the Materials Project"}, {"formula": "In7Cl9", "space_group": "Pa-3", "share_of_atoms": 0.148, "formation_energy_eV_per_atom": -1.137, "structure_is_from": "the Materials Project"}, {"formula": "In", "share_of_atoms": 0.018}], "energy_above_that_mixture_meV_per_atom": 46}, "structure": {"cell": {"a": 5.165, "c": 26.176}, "sites": [["Rb", "4e", 0, 0, 0.1794], ["Cd", "4e", 0, 0, 0.4], ["In", "2a", 0, 0, 0], ["Cl", "2b", 0, 0, 0.5], ["Cl", "4e", 0, 0, 0.3023], ["Cl", "8g", 0, 0.5, 0.094]], "relaxed_in": "r²SCAN+rVV10", "before_relaxation": {"source": "a calculated one from the Alexandria database", "space_group": "I4/mmm", "cell": {"a": 5.276, "c": 26.645}, "sites": [["Rb", "4e", 0, 0, 0.1799], ["Cd", "4e", 0, 0, 0.4002], ["In", "2a", 0, 0, 0], ["Cl", "2b", 0, 0, 0.5], ["Cl", "4e", 0, 0, 0.3032], ["Cl", "8g", 0, 0.5, 0.0942]]}}, "notes_on_the_results": {"notes": ["Through its 6 Cl, Cd shares faces with 4 In, and corners with 5 Cd (Cd–Cl–Cd 173 to 180°). Through its 12 Cl, In shares faces with 8 Cd and 4 In, and corners with 4 In. That count leaves out Rb.", "No moments survive from a start with parallel spins.", "The band gap is indirect, from the zone-boundary point k = (0.5, 0, 0.5) to Γ. The least direct gap lies at a point near k = (0, 0, 0.67). Here k is in the reciprocal axes of the conventional cell."], "on_the_method": {"known_error": "On compounds with a large volume per atom in our tests, it missed measured formation enthalpies by 0.06 eV per atom and volumes by 1.7% on average. Its competing phases and elements may have used any of our builds. Put on one zero, their energies agreed within 0.13 meV per atom in nine of ten, but about one magnetic run in fifty ended in another state."}}, "run_times": {"relaxation_and_ground_state": ["The learned potential PET-MAD, first guess at the structure, which DFT may not use (12 atoms): 10 s on 4 vCPUs (Intel Xeon).", "r²SCAN+rVV10 single point (12 atoms, 25 k-points, spin-polarised): 8 s on 4 vCPUs (Intel Xeon).", "r²SCAN+rVV10 relaxation (12 atoms, 25 k-points, 6 steps): 30 s on 4 vCPUs (Intel Xeon).", "r²SCAN+rVV10 relaxation (12 atoms, 100 k-points, 2 steps): 6 s on 16 vCPUs (Intel Xeon).", "r²SCAN+rVV10 single point with band energies, 3 runs (12 atoms, 25 k-points): from 7 s (bands at 19 k-points) to 11 s (bands at 32 k-points) on 4 vCPUs, summing to 26 s.", "Together these used 6.5 vCPU-minutes."]}}